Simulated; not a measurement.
{"formula": "NaSrBi", "space_group": "P-62m", "property": "spin–orbit splittings at the band edges", "method": {"name": "r²SCAN with spin–orbit coupling", "program": "dft", "known_error": "In our tests on 11 semiconductors with no atom heavier than tellurium, r²SCAN's split-off energies were typically 5% under the measured ones (in Carrier and Wei, arXiv:cond-mat/0403409), while its gaps are usually too narrow, and its spin splittings have had only one test against measurement (Sakano et al., arXiv:1205.3005)."}, "notes": ["The bands, and so the gap, were made self-consistent with spin–orbit coupling, with no atom moved.", "The remaining notes are on the crystal's structure and ground state.", "The ground state's two gaps alone don't show whether spin–orbit coupling has inverted the bands.", "Without spin–orbit coupling, the gap in r²SCAN+rVV10 of a compound of Pb, Bi or Po can be far wider than the real one, as it is in PbTe and Bi₂Te₃.", "With spin–orbit coupling a gap in r²SCAN+rVV10 is usually too narrow, unless the bands are inverted, so it needn't be nearer the real one than the gap without."], "caution": "Some of these results are doubtful; see the notes after them.", "values": {"r²SCAN_gap_without_the_coupling_eV": 0.85, "r²SCAN_gap_with_the_coupling_eV": 0.41, "valence_top_at": "Γ", "conduction_bottom_at": "Γ", "valence_spin_splitting_meV": 0, "valence_spin_splitting_coefficient_α_eV_Å": "under 0.05", "conduction_spin_splitting_meV": 0, "conduction_spin_splitting_coefficient_α_eV_Å": "under 0.05"}, "structure": {"cell": {"a": 8.338, "c": 4.93}, "sites": [["Na", "3f", 0.2409, 0, 0], ["Sr", "3g", 0.5816, 0, 0.5], ["Bi", "1b", 0, 0, 0.5], ["Bi", "2c", "1/3", "2/3", 0]], "relaxed_in": "r²SCAN+rVV10", "starting_structure": "a calculated one, made by putting other elements into a structure from the Materials Project or the Crystallography Open Database and relaxing it with the learned potential PET-OMat"}, "ground_state": {"method": "r²SCAN+rVV10", "program": "dft", "energy_above_hull_meV_per_atom": 0, "magnetic_order": "none"}, "notes_on_the_results": {"notes": ["In so narrow a gap the coupling may have inverted the bands, which this calculation doesn't check.", "Without the coupling, the valence edge at Γ has three levels within 165 meV. With it, the second pair of levels there lies 135 meV lower than the first, and the third 780 meV lower. The closest fit to one threefold level has a split-off energy of 700 meV. That doesn't count as a value, since without the coupling another level lies only 235 meV beyond them, and may be among those pairs.", "Without the coupling, the conduction edge isn't a threefold level that lies clear of the other bands, so it gets no split-off energy.", "Spins at the valence edge: the band's two branches lie within 1 meV of each other. Near Γ they have no splitting that is linear in k, or one with a coefficient under 0.05 eV Å.", "Spins at the conduction edge: the band's two branches lie within 1 meV of each other. Near Γ they have no splitting that is linear in k, or one with a coefficient under 0.05 eV Å."]}, "run_times": {"this_property": ["r²SCAN single point, 2 runs (9 atoms): 6 s (45 k-points) and 9 s (200 k-points) on 4 vCPUs (AMD EPYC).", "r²SCAN single point with band energies, 2 runs (9 atoms, 112 k-points): 7 s (bands at 3 k-points) and 16 s (bands at 72 k-points) on 4 vCPUs (AMD EPYC).", "r²SCAN+SOC single point with band energies (9 atoms, 96 k-points, with a search for the band edges over many further k-points): 22 s on 16 vCPUs (AMD EPYC).", "Together these used 8.4 vCPU-minutes."]}}